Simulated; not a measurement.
{"formula": "ScAsO4·H2O", "space_group": "P-1", "property": "band gap", "method": {"name": "HSE06, without phonons or spin–orbit coupling, but for the values that name the coupling", "program": "dft"}, "notes": ["Coordinates of k are in the reciprocal axes of the conventional cell."], "structure": {"cell": {"a": 5.614, "b": 5.67, "c": 6.797, "alpha": 98.77, "beta": 94.41, "gamma": 107.71}, "sites": [["Sc", "2i", 0.1389, 0.2271, 0.2112], ["H", "2i", 0.3934, 0.8511, 0.2138], ["H", "2i", 0.4178, 0.8834, 0.8053], ["As", "2i", 0.2381, 0.3786, 0.7442], ["O", "2i", 0.1241, 0.1475, 0.8793], ["O", "2i", 0.1179, 0.2679, 0.5049], ["O", "2i", 0.1546, 0.6305, 0.8354], ["O", "2i", 0.4139, 0.0305, 0.227], ["O", "2i", 0.4444, 0.5445, 0.2234]], "relaxed_in": "r²SCAN", "starting_structure": "a guess, made by putting other elements into another crystal's structure, and relaxing or resizing it with learned potentials"}, "values": {"band_gap_eV": 6.52, "gap_type": "indirect", "valence_top_at": "zone-boundary point k = (0, 0.5, −0.5)", "conduction_bottom_at": "zone-boundary point k = (0.5, 0, −0.5)", "least_direct_gap_eV": 6.55, "least_direct_gap_at": "zone-boundary point k = (0.5, 0, −0.5)", "band_gap_with_spin_orbit_eV": 6.52}, "ground_state": {"method": "r²SCAN", "program": "dft", "energy_above_hull_meV_per_atom": 0, "band_gap_eV": 5.08, "magnetic_order": "none"}, "notes_on_the_results": {"notes": ["Spin–orbit coupling doesn't change the gap in r²SCAN on this structure, and so is taken not to change HSE06's."], "on_the_method": {"known_error": "In our tests on 19 crystals other than halides to which it gave over 6 eV, HSE06 missed the measured gap, mostly an edge of absorption, by 0.65 eV on average, and was usually too narrow."}}, "run_times": {"this_property": ["HSE06 single point with band energies (18 atoms, 30 k-points, bands at 7 k-points): 13 s on 16 vCPUs (AMD EPYC).", "r²SCAN+SOC single point with band energies (18 atoms, 48 k-points, with a search for the band edges over many further k-points): 10 s on 16 vCPUs (AMD EPYC).", "Together these used 6.1 vCPU-minutes.", "Of these, the runs added for a study of the band edges with spin–orbit coupling (methods run: r²SCAN+SOC) used 2.7 vCPU-minutes.", "A calculation may also rest on runs that weren't added for it."]}}